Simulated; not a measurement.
{"formula": "Co2Mn3Ti(PO4)6", "space_group": "P1", "property": "orbital make-up of the electronic states", "method": {"name": "r²SCAN+U (U = 2.3 eV on Co, 1.7 eV on Mn and 1.4 eV on Ti), with Löwdin's projections of the states", "program": "our DFT code", "known_error": "In our tests on eleven compounds of Cr to Ni, VASP's U, which acts on other orbitals than our DFT code's, gave the d states 1 to 9 points more of the valence edge, in one made the lowest empty state another band's, and moved the d states' centre up by up to 0.4 eV and the anion's p down by up to 0.6 in the five where those were compared, while another choice of orbitals often changes a share by 10 to 60% of itself."}, "notes": ["Our DFT code projects the states on free atoms' orbitals, made orthogonal by Löwdin's method, and our own script averages over energy, so counts and shares are approximate.", "A shell's centre is the mean energy of the middle 80% of its filled states, over all its element's atoms, and its marks are the means around their 10% and 90% points. Its count includes its share of the bonds, so a formally empty shell has one too.", "What a shell has below the lowest energy that is counted, as in the 2s bands of N, O and F, is left out, so its count can be short.", "Energies are from the valence-band top, and states are counted down to −12 eV. A shell may have gaps between its marks, so its centre is a mean and needn't be a level. Weight in a distant band can pull a mark far out, and the centre too.", "The U lowers the filled states of the shell that it acts on and raises the empty ones, so these figures depend on its size.", "The shares of the highest filled and the lowest empty state are means over any states that are degenerate with them. Those within 0.3 eV can differ, since a flatter band nearby can outweigh that state.", "The rest of the states lies in shells that aren't named, such as most elements' outer s, or in no orbital, as between the atoms. Most metals' empty p shells aren't projected on, so their neighbours' counts and shares take in part of that weight.", "The remaining notes are on the crystal's structure and ground state.", "In our tests on oxides, the gap in r²SCAN with a U missed measured ones by 0.5 eV on average, and was about as often too wide as too narrow.", "r²SCAN+U can choose the wrong magnetic order, or give one to a crystal that really has none.", "With a U, an order of the d orbitals can distort a crystal far more than it really does."], "caution": "The crystal's structure or ground state is in some doubt; see the notes after the results.", "values": {"filled_shells": {"Co 3d": {"electrons_per_atom": 7.1, "centre_eV": -3.14, "lower_mark_eV": -5.8, "upper_mark_eV": -1.1}, "Mn 3d": {"electrons_per_atom": 4.8, "centre_eV": -4.16, "lower_mark_eV": -7.1, "upper_mark_eV": -1.1}, "Ti 3d": {"electrons_per_atom": 1.9, "centre_eV": -4.92, "lower_mark_eV": -8.2, "upper_mark_eV": -2.0}, "P 3p": {"electrons_per_atom": 1.0, "centre_eV": -5.99, "lower_mark_eV": -7.5, "upper_mark_eV": -3.0}, "O 2p": {"electrons_per_atom": 5.0, "centre_eV": -3.8, "lower_mark_eV": -7.6, "upper_mark_eV": -1.3}}, "shares_within_0.3_eV_of_the_valence_band_top_percent": {"O 2p": 48, "Mn 3d": 42, "P 3p": 1, "Co 3d": 1, "Ti 3d": 1, "the rest": 6}, "shares_within_0.3_eV_of_the_conduction_band_bottom_percent": {"Mn 3d": 55, "O 2p": 32, "P 3p": 2, "Co 3d": 1, "the rest": 10}, "shares_of_the_highest_filled_state_percent": {"O 2p": 50, "Mn 3d": 42, "P 3p": 1, "Co 3d": 1, "Ti 3d": 1, "the rest": 6}, "shares_of_the_lowest_empty_state_percent": {"Mn 3d": 60, "O 2p": 24, "P 3p": 3, "Co 3d": 1, "the rest": 12}, "other_spins_edge_below_the_valence_band_top_eV": 0.05, "other_spins_edge_above_the_conduction_band_bottom_eV": 0.82, "top_and_bottom_have_opposite_spins": true}, "structure": {"cell": {"a": 8.254, "b": 8.44, "c": 8.509, "alpha": 119.69, "beta": 118.85, "gamma": 90}, "sites": [["Co", "1a", 0, 0, 0], ["Co", "1a", 0.4966, 0.4972, 0.9922], ["Mn", "1a", 0.1326, 0.8549, 0.7058], ["Mn", "1a", 0.3575, 0.6428, 0.2844], ["Mn", "1a", 0.8539, 0.1403, 0.2781], ["Ti", "1a", 0.6419, 0.3575, 0.7083], ["P", "1a", 0.044, 0.5341, 0.7747], ["P", "1a", 0.2434, 0.0393, 0.4953], ["P", "1a", 0.4558, 0.2547, 0.2108], ["P", "1a", 0.5415, 0.7559, 0.7969], ["P", "1a", 0.7451, 0.9539, 0.4895], ["P", "1a", 0.9508, 0.4531, 0.2004], ["O", "1a", 0.0428, 0.7317, 0.8062], ["O", "1a", 0.0782, 0.0571, 0.3147], ["O", "1a", 0.1142, 0.4875, 0.1739], ["O", "1a", 0.1859, 0.0073, 0.6233], ["O", "1a", 0.2433, 0.5497, 0.9426], ["O", "1a", 0.2584, 0.0999, 0.0539], ["O", "1a", 0.3028, 0.8791, 0.3692], ["O", "1a", 0.3784, 0.816, 0.8217], ["O", "1a", 0.403, 0.2379, 0.6646], ["O", "1a", 0.4443, 0.4177, 0.1741], ["O", "1a", 0.5154, 0.3315, 0.4427], ["O", "1a", 0.5189, 0.7028, 0.59], ["O", "1a", 0.5619, 0.59, 0.8317], ["O", "1a", 0.5837, 0.7581, 0.3119], ["O", "1a", 0.6134, 0.1817, 0.1769], ["O", "1a", 0.6728, 0.1129, 0.5993], ["O", "1a", 0.7443, 0.919, 0.9822], ["O", "1a", 0.7497, 0.4227, 0.0102], ["O", "1a", 0.8103, 0.9947, 0.3699], ["O", "1a", 0.8886, 0.4899, 0.8101], ["O", "1a", 0.9084, 0.9467, 0.6767], ["O", "1a", 0.9399, 0.2528, 0.1704], ["O", "1a", 0.9746, 0.6068, 0.4066], ["O", "1a", 0.9927, 0.3742, 0.5494]], "relaxed_in": "r²SCAN+U (U = 2.3 eV on Co, 1.7 eV on Mn and 1.4 eV on Ti)", "starting_structure": "a calculated one from the Alexandria database"}, "ground_state": {"method": "r²SCAN+U", "program": "our DFT code", "energy_above_hull_meV_per_atom": 34, "magnetic_order": "ferrimagnetic", "kind_of_order_is_decided_in_this_method": false}, "notes_on_the_results": {"notes": ["The remaining notes are on the crystal's structure and ground state.", "The crystal's relaxation began in space group R3 with 36 atoms in the primitive cell, and didn't keep that symmetry.", "The magnetic order is undecided, since the lowest states are too close to rank with confidence.", "The electrons with a U may settle in several states, and this is the lowest that a search found in this cell."]}, "run_times": {"this_property": ["Our DFT code, r²SCAN+U single point with density of states (36 atoms, 5×5×5 k-mesh, 576-point k-mesh for the density of states, spin-polarised): 12 min on 16 vCPUs (AMD EPYC)."]}}